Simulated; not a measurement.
{"film": "amorphous In–Zn oxide (In:Zn = 1:5)", "defect": "none", "method": "Plane-wave PAW DFT in VASP 6.6.1, with the potentials In_d, Ga_d_GW, Zn, O and H, at 450 eV, in a periodic amorphous cell of about 72 metal atoms, made self-consistent at the one k-point (¼, ¼, ¼). Each run begins with a rough one in PBEsol, which in a charged cell gives a BRMIX warning, as it starts from neutral atoms. Every run is a single point at a structure that r²SCAN relaxed in our DFT code, in a cell that a learned potential had quenched. The O K edge is the absorption of X-rays by one O's 1s electron, in the dipole approximation, as the mean of three polarisations. The cell is made self-consistent, without spin, with a whole 1s electron or half of one taken from that O and from the cell, in the meta-GGA r²SCAN or LAK. With that density held, the empty levels are found at four special k-points. A line's energy is its level, plus the cost in total energy of the whole hole in the same functional, plus one constant for each method, which puts crystalline ZnO's highest peak at 537.6 eV, the median of seven published spectra, which span 1.1 eV. Lines are Gaussians, 1 eV wide at half height, and there are no vibrations or excitations of a second electron. Everything is for 528 to 548 eV. The edge is where the cross-section first reaches 0.25 Mb, the mean energy is weighted by it, and a peak is a maximum that stands out by 3% of the highest. An initial-state shift is the depth of r²SCAN's 1s level with no hole, less the mean in the perfect cell. The O were drawn at random. In, Ga and Zn count as bonded to O within 2.65, 2.35 and 2.5 Å, and to H within 2.45, 2.2 and 2.25, and H to O within 1.3.", "film's_making": "The film is modelled by 6 cubic, periodic and stoichiometric cells of 150 atoms, with no surface and no hydrogen of their own. A learned potential cooled each from a melt, at 30 K/ps from 1,900 to 700 K, at no pressure. Most compositions were cooled more slowly, but those like this one then tend to crystallise. 2 more of this film's cells were dropped for beginning to crystallise. r²SCAN relaxed the cells to zero pressure, though a cube keeps a shear stress of about 1 GPa, and aged them: it put a vacancy (neutral, and +2) or a proton at each O, or a hydride beside each metal atom, relaxed, undid that and relaxed again, and kept any form that was over 0.04 eV lower with no O–O or metal–metal bond. A wider search can still find lower ones. A sputtered or ALD film isn't made so, and its structure may differ.", "known_errors": "At three sites in r²SCAN with a whole hole, a 3×3×3 mesh in place of the four k-points changed the cross-section by 1% on average, and moved the edge and peaks by at most 0.1 eV, though a faint peak can come or go. No larger cell was tried, and no second code has repeated a spectrum.", "lab_check": "Six measured peaks of crystalline β-Ga₂O₃, In₂O₃ and Mg(OH)₂ were compared with our nearest ones. On the scale that we had fixed beforehand, from the highest peaks of ZnO and MgO, r²SCAN's with a whole hole were 1.0 eV off on average, or 30% of the peaks' spacing, which misses our bar of 15%. That matched different peaks of MgO, so after seeing the spectra we set the scale here on ZnO alone. On it the miss is 0.5 eV (15%) with a whole hole in either functional, which is no fresh test. Half a hole does as well on the oxides, but gives no separate first peak in the hydroxide. The heights weren't checked, and we found no measured spectrum of a film like these or of a defect.", "series": "O K edges: perfect cells of amorphous In–Zn oxide (In:Zn = 1:5)", "cell": {"name": "cell 3", "atoms": "In12 Zn60 O78", "side_Å": 12.24, "film's_density_g/cm³": 5.92}, "atoms": [{"O": "atom 143", "neighbours_(and_how_many_O_each_metal_has)": "Zn at 1.93 Å (4 O), Zn at 2.04 Å (4 O), Zn at 2.07 Å (4 O), In at 2.18 Å (5 O)", "initial-state_shift_in_r²SCAN_eV": -0.34, "cross-section_in_Mb_at_every_0.5_eV_from_528_eV": {"r²SCAN, whole hole": "0.00 0.00 0.00 0.00 0.01 0.03 0.12 0.30 0.57 0.81 0.86 0.77 0.73 0.73 0.68 0.57 0.53 0.59 0.74 0.80 0.76 0.70 0.63 0.58 0.54 0.53 0.57 0.54 0.48 0.49 0.52 0.51 0.44 0.37 0.35 0.37 0.39 0.38 0.35 0.33 0.33"}, "peaks_in_eV_(and_Mb)": {"r²SCAN, whole hole": "532.8 (0.87), 537.4 (0.80), 541.1 (0.57), 543.2 (0.52), 546.1 (0.39)", "r²SCAN, half a hole": "533.3 (0.94), 537.7 (0.90), 540.8 (0.71), 542.9 (0.67), 545.7 (0.48)", "LAK, whole hole": "532.7 (0.84), 537.4 (0.77), 541.1 (0.55), 543.2 (0.51), 546.0 (0.39)"}, "edge_eV": {"r²SCAN, whole hole": 531.39, "r²SCAN, half a hole": 531.3, "LAK, whole hole": 531.3}, "mean_energy_eV": {"r²SCAN, whole hole": 538.6, "r²SCAN, half a hole": 538.74, "LAK, whole hole": 538.58}}, {"O": "atom 73", "neighbours_(and_how_many_O_each_metal_has)": "Zn at 1.93 Å (4 O), Zn at 1.96 Å (4 O), Zn at 2.00 Å (4 O), In at 2.15 Å (5 O)", "initial-state_shift_in_r²SCAN_eV": -0.11, "cross-section_in_Mb_at_every_0.5_eV_from_528_eV": {"r²SCAN, whole hole": "0.00 0.00 0.00 0.00 0.00 0.01 0.05 0.12 0.24 0.39 0.60 0.79 0.82 0.80 0.81 0.88 0.86 0.80 0.90 1.06 0.95 0.74 0.57 0.47 0.43 0.45 0.49 0.53 0.54 0.47 0.43 0.47 0.47 0.38 0.34 0.35 0.35 0.33 0.30 0.28 0.32"}, "peaks_in_eV_(and_Mb)": {"r²SCAN, whole hole": "533.8 (0.83), 535.7 (0.89), 537.5 (1.06), 541.8 (0.55), 543.7 (0.49)", "r²SCAN, half a hole": "533.9 (0.79), 535.5 (0.92), 537.5 (1.30), 541.4 (0.68), 543.3 (0.62)", "LAK, whole hole": "533.7 (0.81), 535.6 (0.87), 537.5 (1.01), 541.8 (0.52), 543.7 (0.47)"}, "edge_eV": {"r²SCAN, whole hole": 532.05, "r²SCAN, half a hole": 531.83, "LAK, whole hole": 532.0}, "mean_energy_eV": {"r²SCAN, whole hole": 538.67, "r²SCAN, half a hole": 538.91, "LAK, whole hole": 538.62}}, {"O": "atom 131", "neighbours_(and_how_many_O_each_metal_has)": "Zn at 1.93 Å (4 O), Zn at 1.97 Å (4 O), Zn at 1.98 Å (4 O), Zn at 2.04 Å (4 O)", "initial-state_shift_in_r²SCAN_eV": 0.12, "cross-section_in_Mb_at_every_0.5_eV_from_528_eV": {"r²SCAN, whole hole": "0.00 0.00 0.00 0.00 0.00 0.01 0.03 0.09 0.21 0.36 0.52 0.74 0.89 0.91 0.87 0.89 0.96 0.91 0.92 0.97 0.91 0.81 0.71 0.64 0.58 0.54 0.48 0.44 0.41 0.39 0.39 0.37 0.35 0.34 0.33 0.31 0.30 0.30 0.31 0.31 0.32"}, "peaks_in_eV_(and_Mb)": {"r²SCAN, whole hole": "534.3 (0.92), 536.0 (0.96), 537.5 (0.97)", "r²SCAN, half a hole": "537.8 (1.15)", "LAK, whole hole": "534.3 (0.86), 535.9 (0.94), 537.5 (0.92)"}, "edge_eV": {"r²SCAN, whole hole": 532.13, "r²SCAN, half a hole": 532.01, "LAK, whole hole": 532.03}, "mean_energy_eV": {"r²SCAN, whole hole": 538.53, "r²SCAN, half a hole": 538.8, "LAK, whole hole": 538.48}}, {"O": "atom 74", "neighbours_(and_how_many_O_each_metal_has)": "Zn at 1.84 Å (4 O), Zn at 1.98 Å (4 O), Zn at 2.05 Å (5 O), In at 2.16 Å (6 O)", "initial-state_shift_in_r²SCAN_eV": -0.72, "cross-section_in_Mb_at_every_0.5_eV_from_528_eV": {"r²SCAN, whole hole": "0.00 0.00 0.00 0.00 0.01 0.03 0.07 0.16 0.26 0.43 0.64 0.78 0.78 0.68 0.59 0.58 0.60 0.67 0.81 0.89 0.88 0.84 0.74 0.65 0.67 0.74 0.79 0.70 0.52 0.39 0.36 0.36 0.37 0.38 0.40 0.40 0.37 0.35 0.35 0.36 0.36"}, "peaks_in_eV_(and_Mb)": {"r²SCAN, whole hole": "533.7 (0.80), 537.6 (0.89), 540.9 (0.79), 545.2 (0.40)", "r²SCAN, half a hole": "533.8 (0.81), 538.1 (0.91), 540.7 (1.07)", "LAK, whole hole": "533.6 (0.79), 537.6 (0.85), 541.0 (0.76), 545.1 (0.39)"}, "edge_eV": {"r²SCAN, whole hole": 531.95, "r²SCAN, half a hole": 531.8, "LAK, whole hole": 531.88}, "mean_energy_eV": {"r²SCAN, whole hole": 538.96, "r²SCAN, half a hole": 539.19, "LAK, whole hole": 538.93}}, {"O": "atom 120", "neighbours_(and_how_many_O_each_metal_has)": "Zn at 2.00 Å (5 O), Zn at 2.02 Å (5 O), Zn at 2.06 Å (4 O), Zn at 2.17 Å (5 O), In at 2.17 Å (6 O)", "initial-state_shift_in_r²SCAN_eV": -0.68, "cross-section_in_Mb_at_every_0.5_eV_from_528_eV": {"r²SCAN, whole hole": "0.00 0.00 0.00 0.00 0.01 0.02 0.06 0.13 0.23 0.39 0.57 0.74 0.81 0.72 0.64 0.62 0.66 0.70 0.72 0.79 0.85 0.94 1.00 1.02 0.93 0.81 0.73 0.67 0.65 0.62 0.61 0.56 0.45 0.35 0.28 0.22 0.21 0.21 0.20 0.21 0.22"}, "peaks_in_eV_(and_Mb)": {"r²SCAN, whole hole": "533.9 (0.81), 539.3 (1.02)", "r²SCAN, half a hole": "533.8 (0.79), 539.5 (1.15)", "LAK, whole hole": "533.9 (0.77), 539.3 (0.99)"}, "edge_eV": {"r²SCAN, whole hole": 532.07, "r²SCAN, half a hole": 531.85, "LAK, whole hole": 532.01}, "mean_energy_eV": {"r²SCAN, whole hole": 538.83, "r²SCAN, half a hole": 539.18, "LAK, whole hole": 538.82}}, {"O": "atom 138", "neighbours_(and_how_many_O_each_metal_has)": "Zn at 1.99 Å (5 O), Zn at 2.00 Å (4 O), Zn at 2.01 Å (4 O), Zn at 2.03 Å (4 O)", "initial-state_shift_in_r²SCAN_eV": 0.2, "cross-section_in_Mb_at_every_0.5_eV_from_528_eV": {"r²SCAN, whole hole": "0.00 0.00 0.00 0.00 0.00 0.01 0.03 0.10 0.22 0.40 0.61 0.81 0.92 0.99 1.03 1.04 1.06 1.07 1.05 0.91 0.73 0.59 0.48 0.44 0.43 0.38 0.34 0.32 0.35 0.40 0.40 0.38 0.38 0.41 0.42 0.39 0.32 0.31 0.32 0.32 0.30"}, "peaks_in_eV_(and_Mb)": {"r²SCAN, whole hole": "536.7 (1.07), 542.7 (0.41), 544.9 (0.42)", "r²SCAN, half a hole": "536.7 (1.39), 544.5 (0.52)", "LAK, whole hole": "536.2 (1.04), 542.8 (0.40), 544.8 (0.41)"}, "edge_eV": {"r²SCAN, whole hole": 532.08, "r²SCAN, half a hole": 531.89, "LAK, whole hole": 532.01}, "mean_energy_eV": {"r²SCAN, whole hole": 538.38, "r²SCAN, half a hole": 538.59, "LAK, whole hole": 538.31}}, {"O": "atom 139", "neighbours_(and_how_many_O_each_metal_has)": "Zn at 1.98 Å (4 O), Zn at 1.98 Å (4 O), In at 2.18 Å (6 O), In at 2.18 Å (6 O)", "initial-state_shift_in_r²SCAN_eV": 0.09, "cross-section_in_Mb_at_every_0.5_eV_from_528_eV": {"r²SCAN, whole hole": "0.00 0.00 0.00 0.00 0.00 0.01 0.04 0.11 0.24 0.47 0.88 1.28 1.25 0.94 0.70 0.57 0.51 0.55 0.62 0.64 0.60 0.60 0.64 0.69 0.68 0.63 0.60 0.56 0.51 0.46 0.41 0.37 0.38 0.39 0.38 0.37 0.36 0.32 0.31 0.33 0.31"}, "peaks_in_eV_(and_Mb)": {"r²SCAN, whole hole": "533.7 (1.33), 537.3 (0.64), 539.7 (0.70)", "r²SCAN, half a hole": "533.8 (1.33), 537.1 (0.74), 539.3 (0.85)", "LAK, whole hole": "533.6 (1.28), 537.3 (0.61), 539.7 (0.66)"}, "edge_eV": {"r²SCAN, whole hole": 532.02, "r²SCAN, half a hole": 531.86, "LAK, whole hole": 531.98}, "mean_energy_eV": {"r²SCAN, whole hole": 538.57, "r²SCAN, half a hole": 538.69, "LAK, whole hole": 538.56}}, {"O": "atom 110", "neighbours_(and_how_many_O_each_metal_has)": "Zn at 1.96 Å (4 O), Zn at 1.98 Å (4 O), Zn at 2.06 Å (5 O), In at 2.23 Å (6 O)", "initial-state_shift_in_r²SCAN_eV": -0.18, "cross-section_in_Mb_at_every_0.5_eV_from_528_eV": {"r²SCAN, whole hole": "0.00 0.00 0.00 0.00 0.00 0.02 0.06 0.15 0.30 0.52 0.72 0.84 0.89 0.89 0.81 0.81 0.96 1.08 1.01 0.80 0.67 0.63 0.60 0.52 0.52 0.53 0.46 0.41 0.40 0.38 0.38 0.39 0.39 0.36 0.32 0.29 0.29 0.29 0.28 0.30 0.31"}, "peaks_in_eV_(and_Mb)": {"r²SCAN, whole hole": "534.3 (0.90), 536.6 (1.09)", "r²SCAN, half a hole": "534.1 (0.95), 536.6 (1.29)", "LAK, whole hole": "534.4 (0.88), 536.5 (1.04)"}, "edge_eV": {"r²SCAN, whole hole": 531.86, "r²SCAN, half a hole": 531.65, "LAK, whole hole": 531.79}, "mean_energy_eV": {"r²SCAN, whole hole": 538.29, "r²SCAN, half a hole": 538.52, "LAK, whole hole": 538.23}}], "mean_spectrum_of_those_atoms": {"cross-section_in_Mb_at_every_0.5_eV_from_528_eV": {"r²SCAN, whole hole": "0.00 0.00 0.00 0.00 0.00 0.02 0.06 0.14 0.28 0.47 0.68 0.84 0.89 0.83 0.77 0.74 0.77 0.80 0.85 0.86 0.79 0.73 0.67 0.63 0.60 0.58 0.56 0.52 0.48 0.45 0.44 0.43 0.40 0.37 0.35 0.34 0.32 0.31 0.30 0.30 0.31", "r²SCAN, half a hole": "0.00 0.00 0.00 0.01 0.02 0.05 0.11 0.20 0.32 0.47 0.66 0.84 0.90 0.84 0.77 0.78 0.83 0.92 1.00 0.99 0.95 0.89 0.83 0.79 0.77 0.75 0.71 0.66 0.62 0.58 0.57 0.54 0.49 0.45 0.42 0.40 0.38 0.36 0.35 0.35 0.36", "LAK, whole hole": "0.00 0.00 0.00 0.00 0.01 0.02 0.07 0.16 0.31 0.49 0.69 0.83 0.85 0.80 0.74 0.73 0.74 0.76 0.81 0.81 0.75 0.70 0.64 0.60 0.57 0.55 0.54 0.50 0.47 0.44 0.43 0.41 0.39 0.36 0.34 0.33 0.32 0.31 0.30 0.30 0.31"}, "peaks_in_eV_(and_Mb)": {"r²SCAN, whole hole": "533.9 (0.89), 537.3 (0.86)", "r²SCAN, half a hole": "533.9 (0.90), 537.2 (1.01)", "LAK, whole hole": "533.8 (0.86), 537.2 (0.82)"}, "edge_eV": {"r²SCAN, whole hole": 531.89, "r²SCAN, half a hole": 531.73, "LAK, whole hole": 531.82}, "mean_energy_eV": {"r²SCAN, whole hole": 538.61, "r²SCAN, half a hole": 538.83, "LAK, whole hole": 538.57}}, "run_times": ["r²SCAN ground state, with core levels and field gradients, in VASP (150 atoms): 383 s on 16 vCPUs (AMD EPYC).", "r²SCAN single point with a core hole, and its absorption at that density, in VASP, 8 runs (150 atoms): 866 to 2,803 s each on 16 vCPUs (AMD EPYC, Intel Xeon).", "r²SCAN single point with half a core hole, and its absorption at that density, in VASP, 8 runs (150 atoms): 1,037 to 1,630 s each on 16 vCPUs (AMD EPYC, Intel Xeon).", "LAK single point with a core hole, and its absorption at that density, in VASP, 8 runs (150 atoms): 1,097 to 2,088 s each on 16 vCPUs (AMD EPYC, Intel Xeon).", "LAK ground state, with core levels and field gradients, in VASP (150 atoms): 459 s on 16 vCPUs (AMD EPYC)."]}